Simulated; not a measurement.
{"formula": "RbPH2", "space_group": "C2/c", "property": "Bader charges", "method": {"name": "r²SCAN, with Bader's analysis of the density", "program": "our DFT code", "known_error": "In our tests on over 100 crystals, our DFT code's and VASP's mean charges of an element differed by 0.01 e in the median, and by about 0.3 e at most, in perchlorates, where our DFT code's match a calculation with all the electrons."}, "notes": ["A Bader charge is not an oxidation state: in a salt it's usually smaller, and in an alloy it also counts how the atoms share the space.", "Our own script averages the atoms' charges, and gives any maximum of the density on a bond between two like atoms of a non-metal or metalloid to those atoms.", "The remaining notes are on the crystal's structure and ground state.", "The gap in r²SCAN is typically 20 to 30% too narrow, by our tests."], "structure": {"cell": {"a": 7.188, "b": 7.291, "c": 7.154, "beta": 105.21}, "sites": [["Rb", "4e", 0, 0.2282, 0.25], ["P", "4e", 0, 0.7493, 0.25], ["H", "8f", 0.117, 0.3854, 0.8712]], "relaxed_in": "r²SCAN", "starting_structure": "a calculated one from the Alexandria database"}, "values": {"mean_charges_e": {"Rb": 0.81, "P": 0.31, "H": -0.56}, "mean_basin_volumes_Å3": {"Rb": 30.8, "P": 35.6, "H": 12.0}}, "ground_state": {"method": "r²SCAN", "program": "our DFT code", "energy_above_hull_meV_per_atom": 0, "magnetic_order": "none"}, "run_times": {"this_property": ["Our DFT code, r²SCAN single point with Bader charges (8 atoms, 240 k-points): 13 s on 4 vCPUs (Intel Xeon)."]}}